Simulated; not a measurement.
{"formula": "Ca2Pd4CuSb3", "space_group": "P-4m2", "property": "electric field gradients and quadrupole couplings", "method": {"name": "r²SCAN", "program": "our DFT code", "known_error": "In our tests on 74 crystals, 83 quadrupole couplings of various elements lay typically 10% from the measured ones, and within 25% four times in five, though small ones can be far off."}, "notes": ["The gradients are for atoms at rest. Vzz is the tensor's principal value of largest size. A coupling is the size of eQVzz/h, for the isotope's tabulated quadrupole moment Q (Stone, IAEA, INDC(NDS)-0833, 2021). A site's number counts its element's sites in the structure's order.", "Spin–orbit coupling is left out, which can move the gradients at and beside Sb. In our tests it moved some heavy elements' by next to nothing, and Bi's in Bi₂Se₃ by over half."], "caution": "Some of these results are doubtful; see the notes after them.", "structure": {"cell": {"a": 4.441, "c": 10.717}, "sites": [["Ca", "2g", 0, 0.5, 0.2539], ["Pd", "1a", 0, 0, 0], ["Pd", "1b", 0.5, 0.5, 0], ["Pd", "2g", 0, 0.5, 0.6237], ["Cu", "1c", 0.5, 0.5, 0.5], ["Sb", "1d", 0, 0, 0.5], ["Sb", "2g", 0, 0.5, 0.8628]], "relaxed_in": "r²SCAN", "starting_structure": "a calculated one from the Alexandria database"}, "values": {"sites": {"Ca": {"Vzz_1e21_V_per_m2": 0.39, "asymmetry": 0.17, "isotope": "43Ca", "quadrupole_coupling_size_MHz": 0.387, "highest_NQR_line_MHz": 0.083}, "Pd1": {"Vzz_1e21_V_per_m2": 1.52, "asymmetry": 0.0, "isotope": "105Pd", "quadrupole_coupling_size_MHz": 24.3, "highest_NQR_line_MHz": 7.3}, "Pd2": {"Vzz_1e21_V_per_m2": 2.01, "asymmetry": 0.0, "isotope": "105Pd", "quadrupole_coupling_size_MHz": 32.1, "highest_NQR_line_MHz": 9.64}, "Pd3": {"Vzz_1e21_V_per_m2": 5.51, "asymmetry": 0.35, "isotope": "105Pd", "quadrupole_coupling_size_MHz": 88.0, "highest_NQR_line_MHz": 25.8}, "Cu": {"Vzz_1e21_V_per_m2": 2.33, "asymmetry": 0.0, "Vzz_axis": "along c", "isotope": "63Cu", "quadrupole_coupling_size_MHz": 12.4, "highest_NQR_line_MHz": 6.19}, "Sb1": {"Vzz_1e21_V_per_m2": -1.47, "asymmetry": 0.0, "isotope": "121Sb", "quadrupole_coupling_size_MHz": 19.3, "highest_NQR_line_MHz": 5.79}, "Sb2": {"Vzz_1e21_V_per_m2": 1.38, "asymmetry": 0.1, "isotope": "121Sb", "quadrupole_coupling_size_MHz": 18.1, "highest_NQR_line_MHz": 5.42}}}, "ground_state": {"method": "r²SCAN", "program": "our DFT code", "energy_above_hull_meV_per_atom": 51, "magnetic_order": "none"}, "notes_on_the_results": {"notes": ["By Löwdin's projections, Cu's d orbitals hold 9.82 electrons, and dxy + dx²−y² − (dxz + dyz)/2 − dz² is −0.01, with z along the axis of Vzz. These counts move charge from anions to cations, so they compare only between sites with like neighbours, and to about 0.03 electron. A positive imbalance makes Vzz more positive, but uneven p orbitals, which aren't counted, often outweigh it.", "The gradient at Pd1, Pd2 and Pd3 is what is left of large parts that cancel. In our repeats of gradients over 0.3 × 10²¹ V/m² that passed our other checks, our DFT code's and VASP's sizes differed by over a quarter at 3 of 36 sites of Pd and 12 of 55 of Pt.", "At Ca, Pd1, Pd2, Pd3, Sb1 and Sb2, a coarser mesh of k-points may change the gradient by up to a quarter, or by 0.04 × 10²¹ V/m² where it is small."]}, "run_times": {"this_property": ["Our DFT code, r²SCAN single point with electric field gradients (10 atoms, 1,960 k-points): 37 s on 16 vCPUs (AMD EPYC).", "Our DFT code, r²SCAN single point with electric field gradients (10 atoms, 864 k-points): 62 s on 4 vCPUs (AMD EPYC).", "Our DFT code, r²SCAN single point (10 atoms, 432 k-points): 54 s on 4 vCPUs (AMD EPYC).", "Together these used 18 vCPU-minutes."]}}